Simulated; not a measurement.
{"formula": "FeAl3Si2", "space_group": "Pbcn", "property": "surface energy and work function", "of": {"face": "(0 0 1)", "termination": "half a plane of Al, with Al at 1.29 Å and Si at 1.46 Å beneath it as cut"}, "method": {"name": "r²SCAN on a slab", "program": "dft", "known_error": "In our r²SCAN tests, work functions were 0.2 eV too low on average and up to 0.7 (37 faces of 16 crystals), and five elements' mean surface energies within 21% of measurement; compounds' are untested."}, "notes": ["The slab has no spin, so any moment that Fe would take up at the face is left out.", "The surface stress is rough: in our test on one face of a metal, it went from 0.8 to 1.9 N/m with the mesh and the thickness.", "The cut leaves half of one plane on each side, and a face that ends in a whole plane can have very different values.", "The cut breaks 22.1 Al–Si (2.64 to 2.76 Å), 11.0 Al–Al (2.64 to 2.69 Å) and 5.5 Fe–Al (2.35 Å) bonds per nm², for the two new faces together.", "The slab is bare and stoichiometric. A learned potential (PET-OMat) chose its cut and starting positions, from which r²SCAN relaxed it. A reconstruction may have been missed, and no other thickness was tried.", "The remaining notes are on the crystal's structure and ground state.", "r²SCAN puts the magnetic metals Cr, Fe and Co too low in energy beside many of their compounds, so one that has been made can seem unstable, most of all where that element is among its competing phases."], "caution": "Some of these results are doubtful; see the notes after them.", "structure": {"cell": {"a": 6.021, "b": 6.025, "c": 9.408}, "sites": [["Fe", "4c", 0, 0.0118, 0.25], ["Al", "4a", 0, 0, 0], ["Al", "8d", 0.1397, 0.3675, 0.1366], ["Si", "8d", 0.1637, 0.3274, 0.8451]], "relaxed_in": "r²SCAN", "starting_structure": "a calculated one from the Materials Project", "slab": {"atoms": 96, "thickness_A": 18.8, "surface_cell": {"a": 6.02, "b": 12.05, "gamma": 90.0}}}, "values": {"surface_energy_J_per_m2": 1.45, "work_function_eV": 4.23, "tensile_surface_stress_averaged_over_directions_N_per_m": 1.6, "outer_atoms_move_out_from_slab_middle_A": {"Al": 0.03}}, "ground_state": {"method": "r²SCAN", "program": "dft", "energy_above_hull_meV_per_atom": 16, "magnetic_order": "none"}, "notes_on_the_results": {"notes": ["Relaxing moves Al atoms by up to 1.6 Å, so the values are of a face that has rearranged, and may no longer end as it was cut.", "Another cut of this face gives 1.43 J/m², as the mean of its two sides."]}, "run_times": {"this_property": ["The learned potential PET-OMat, first guess at the structure, which DFT may not use (24 atoms): 9 s on 4 vCPUs (Intel Xeon).", "The learned potential PET-OMat, screening and relaxations of candidate slabs, 4 runs: from 75 s (at most 112 atoms, 1 face) to 4.0 min (at most 112 atoms, 12 faces) on 16 vCPUs, summing to 9.0 min.", "r²SCAN relaxation in a fixed cell, 4 runs (cell with vacuum): from 3.0 min (48 atoms, 36 k-points, 4 steps) to 24 min (96 atoms, 18 k-points, 11 steps) on 16 vCPUs, summing to 52 min.", "r²SCAN single point, 8 runs: from 13 s (24 atoms, 594 k-points) to 6.2 min (96 atoms, 45 k-points, cell with vacuum) on 16 vCPUs, summing to 13 min.", "Together these used 20 vCPU-hours.", "These runs were for 4 cuts of its faces together."]}}